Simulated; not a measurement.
{"formula": "C32H26N2O2S4", "space_group": "P-1", "property": "spin–orbit splittings at the band edges", "method": {"name": "r²SCAN with spin–orbit coupling", "program": "dft", "known_error": "In our tests on 11 semiconductors with no atom heavier than tellurium, r²SCAN's split-off energies were typically 5% under the measured ones (in Carrier and Wei, arXiv:cond-mat/0403409), while its gaps are usually too narrow, and its spin splittings have had only one test against measurement (Sakano et al., arXiv:1205.3005)."}, "notes": ["The bands, and so the gap, were made self-consistent with spin–orbit coupling, with no atom moved.", "The crystal has an inversion, which with time reversal keeps every level twofold, so no band's spins are split.", "Coordinates of k are in the reciprocal axes of the conventional cell."], "caution": "The crystal's structure or ground state is in some doubt; see the notes after the results.", "values": {"r²SCAN_gap_without_the_coupling_eV": 0.85, "r²SCAN_gap_with_the_coupling_eV": 0.85, "valence_top_at": "zone-boundary point k = (0.5, 0, 0)", "conduction_bottom_at": "zone-boundary point k = (0.5, 0, 0)", "valence_spin_splitting_meV": 0, "valence_spin_splitting_coefficient_α_eV_Å": 0, "conduction_spin_splitting_meV": 0, "conduction_spin_splitting_coefficient_α_eV_Å": 0}, "structure": {"cell": {"a": 7.295, "b": 7.836, "c": 11.715, "alpha": 88.25, "beta": 82.59, "gamma": 83.8}, "sites": [["C", "2i", 0.0107, 0.0299, 0.0522], ["C", "2i", 0.0116, 0.4264, 0.8891], ["C", "2i", 0.0233, 0.3529, 0.7779], ["C", "2i", 0.0931, 0.1045, 0.2433], ["C", "2i", 0.1302, 0.621, 0.285], ["C", "2i", 0.138, 0.8633, 0.8789], ["C", "2i", 0.1564, 0.4752, 0.0651], ["C", "2i", 0.1678, 0.399, 0.9516], ["C", "2i", 0.1877, 0.2539, 0.7324], ["C", "2i", 0.2061, 0.7239, 0.6889], ["C", "2i", 0.2905, 0.5266, 0.239], ["C", "2i", 0.304, 0.4544, 0.1301], ["C", "2i", 0.3185, 0.84, 0.6078], ["C", "2i", 0.3263, 0.299, 0.9032], ["C", "2i", 0.3363, 0.2271, 0.7945], ["C", "2i", 0.4456, 0.7404, 0.5143], ["H", "2i", 0.1208, 0.6514, 0.6425], ["H", "2i", 0.1182, 0.6791, 0.3689], ["H", "2i", 0.1936, 0.2003, 0.6477], ["H", "2i", 0.221, 0.9325, 0.5685], ["H", "2i", 0.295, 0.6345, 0.7365], ["H", "2i", 0.3675, 0.6639, 0.4652], ["H", "2i", 0.4093, 0.5081, 0.2864], ["H", "2i", 0.4005, 0.9112, 0.6578], ["H", "2i", 0.4334, 0.3807, 0.0978], ["H", "2i", 0.446, 0.2749, 0.9494], ["H", "2i", 0.4629, 0.1506, 0.7595], ["H", "2i", 0.4474, 0.346, 0.4502], ["H", "2i", 0.5152, 0.8286, 0.454], ["O", "2i", 0.2901, 0.8154, 0.9078], ["N", "2i", 0.0802, 0.824, 0.7752], ["S", "2i", 0.1905, 0.1143, 0.3611], ["S", "2i", 0.2056, 0.9919, 0.1224]], "relaxed_in": "r²SCAN+rVV10", "starting_structure": "a measured one from the Crystallography Open Database"}, "ground_state": {"method": "r²SCAN+rVV10", "program": "dft", "energy_above_hull_meV_per_atom": 157, "magnetic_order": "none"}, "notes_on_the_results": {"notes": ["Without the coupling, neither edge is a threefold level that lies clear of the other bands, so no split-off energy is given.", "The remaining notes are on the crystal's structure and ground state.", "Its volume ends 7% smaller than in the measured structure from which it began. The calculation leaves out thermal and zero-point expansion.", "In our tests on crystals of molecules, so narrow a gap in r²SCAN+rVV10 was typically 25 to 40% narrower than HSE06's, which may itself be too narrow."]}, "run_times": {"this_property": ["r²SCAN single point, 2 runs (66 atoms): 11 s (18 k-points) and 34 s (72 k-points) on 16 vCPUs (Intel Xeon).", "r²SCAN single point with band energies, 3 runs (66 atoms, 40 k-points): from 27 s (bands at 15 k-points) to 40 s (bands at 143 k-points) on 16 vCPUs (Intel Xeon), summing to 1.8 min.", "r²SCAN+SOC single point with band energies (66 atoms, 24 k-points, with a search for the band edges over many further k-points): 26 s on 16 vCPUs (AMD EPYC).", "Together these used 47 vCPU-minutes."]}}